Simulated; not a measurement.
{"formula": "Cs3Nb2AsSe11", "space_group": "Cc", "property": "the gap in a hybrid that is tuned to an exact condition in this crystal", "method": {"name": "an optimally tuned hybrid, starting from the crystal as relaxed in r²SCAN+rVV10", "program": "Our DFT code; Quantum ESPRESSO 7.5 and the patched development version 8.0dev_s227 for the tuning; Wannier90 4.0.3", "run_in": "an optimally tuned hybrid with spin–orbit coupling", "in_general": "It is a PBE-based variant of Wing et al.'s hybrid (arXiv:2012.03278). Exact exchange has a share 1/ε∞ at long range. At short range it is tuned until removing an electron from a valence Wannier function costs its level's depth. Elements beyond Ni bring spin–orbit coupling. On 16 simple solids' measured cells, ours missed measured gaps by 0.13 eV on average, 0.4 at worst, allowing for omitted zero-point motion. Quantum ESPRESSO gives the energies, Wannier90 the function, pydefect the images' term and our DFT code the bands. Our own scripts find the share and the function's level and spread, and take spin–orbit coupling and off-mesh edges from a simpler hybrid.", "caveats": ["With r²SCAN's permittivity in place of a hybrid's, this version's gaps lay 0.1 eV under the published method's on average in 16 solids, and 0.3 eV under at most."]}, "notes": ["The crystal as relaxed in r²SCAN+rVV10 was calculated, with no atom moved, in a hybrid based on PBE whose share of exact exchange changes smoothly with the distance between electrons, from one value to another, and is half-way at 1.3 Å. That distance, set by a range parameter of 0.2 per bohr, is held fixed. Quantum ESPRESSO and Wannier90 tuned the share, and our DFT code gave the bands.", "The share at short range was tuned on a Wannier function of the topmost isolated valence bands (30 per formula unit), the one whose mean level was highest in a first trial. Its centre is at Se, and its spread is 2.70 Å²."], "caution": "Some of these results are doubtful; see the notes after them.", "structure": {"cell": {"a": 15.275, "b": 13.748, "c": 10.223, "beta": 98.51}, "sites": [["Cs", "4a", 0, 0.0682, 0], ["Cs", "4a", 0.1064, 0.4217, 0.7595], ["Cs", "4a", 0.2501, 0.0761, 0.6695], ["Nb", "4a", 0.1967, 0.2325, 0.2742], ["Nb", "4a", 0.3784, 0.2998, 0.0877], ["As", "4a", 0.4628, 0.1658, 0.8279], ["Se", "4a", 0.0268, 0.1659, 0.6712], ["Se", "4a", 0.0874, 0.31, 0.0856], ["Se", "4a", 0.1132, 0.3379, 0.4324], ["Se", "4a", 0.1305, 0.0868, 0.3299], ["Se", "4a", 0.2024, 0.2122, 0.0195], ["Se", "4a", 0.2929, 0.4608, 0.029], ["Se", "4a", 0.3005, 0.4055, 0.2478], ["Se", "4a", 0.3229, 0.2586, 0.4736], ["Se", "4a", 0.3638, 0.1716, 0.2918], ["Se", "4a", 0.3907, 0.1115, 0.013], ["Se", "4a", 0.3954, 0.3221, 0.8352]], "relaxed_in": "r²SCAN+rVV10", "starting_structure": "a measured one from the Crystallography Open Database"}, "values": {"band_gap_by_the_optimally_tuned_hybrid_in_eV": 2.27, "excess_of_the_least_direct_gap_over_the_band_gap_by_the_optimally_tuned_hybrid_in_eV": 0.11, "tuned_share_of_exact_exchange_at_short_range_in_%": 26.7, "spread_of_the_Wannier_function_that_it's_tuned_on_in_Å²": 2.7}, "notes_on_the_results": {"notes": ["At long range the share is 16.4%, the inverse of the electronic permittivity, which by perturbation theory in r²SCAN is 6.11, the mean of the principal values 4.96, 5.11 and 8.26. One share is a rough description of screening that differs so much by direction.", "In exact theory, taking an electron out of the highest filled level costs just that level's depth. A solid's bands are too spread out to show whether a hybrid obeys this, so it is asked of the function. In a cell of 34 atoms, with 0.34 eV added for the hole's periodic images, taking the electron out cost 0.06 eV more than the depth at a share of 23%, and 0.01 eV less than the depth at a share of 27%. A straight line through those gives the tuned share, 26.7%. An error of a tenth in the images' term would move that by 1.9 points.", "Band gap in the tuned hybrid, with spin–orbit coupling: 2.27 eV, indirect, from Γ to a point near k = (0.89, 0, −0.56). The least direct gap is 2.39 eV, at a point near k = (0.87, 0.04, −0.54). Without the coupling the band gap is 2.30 eV. The change that the coupling makes was found on a coarser k-mesh. Here k is in the reciprocal axes of the conventional cell."]}, "run_times": {"this_calculation": ["Our DFT code, r²SCAN DFPT permittivity and Born charges with their ground state (34 atoms, 18 k-points, further k-points of its own for the field's response): 3.0 min on 16 vCPUs (AMD EPYC).", "pydefect, image-charge correction: 2 s on 4 vCPUs (AMD EPYC).", "Our DFT code, PBE-based global hybrid single point with band energies, 2 runs (34 atoms): 7.0 min (4 k-points, bands at 5 k-points) and 7.2 min (9 k-points, bands at 7 k-points) on 32 vCPUs (AMD EPYC).", "Our DFT code, range-separated hybrid single point, 2 runs (34 atoms): 4.1 min (4 k-points) and 5.8 min (9 k-points) on 32 vCPUs.", "Our DFT code, r²SCAN+SOC single point with band energies (34 atoms, 9 k-points, with a search for the band edges over many further k-points): 70 s on 16 vCPUs (AMD EPYC).", "Our DFT code, PBE-based global hybrid+SOC single point with band energies (34 atoms, 4 k-points, bands at 2 k-points): 28 min on 32 vCPUs (AMD EPYC)."]}}